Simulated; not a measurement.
{"formula": "FePd6Bi", "space_group": "Fm-3m", "property": "altermagnetism and spin splitting", "method": {"name": "r²SCAN", "program": "dft", "known_error": "Its classing of a given order agreed with a second analysis for all 137 antiferromagnets in our tests, so it is as sure as the calculated order and structure."}, "notes": ["In the calculated order, spins are opposed in half of the Fe–Fe pairs at 5.63 Å and in all at 7.97 Å. The real crystal's pattern can be another.", "The values leave out spin–orbit coupling.", "The remaining notes are on the crystal's structure and ground state.", "r²SCAN puts the magnetic metals Cr, Fe and Co too low in energy beside many of their compounds, so one that has been made can seem unstable, most of all where that element is among its competing phases.", "r²SCAN can give a metal moments that are too large, or that the real one lacks, and can choose the wrong order."], "structure": {"cell": {"a": 7.967}, "sites": [["Fe", "4a", 0, 0, 0], ["Pd", "24d", 0, 0.25, 0.25], ["Bi", "4b", 0.5, 0.5, 0.5]], "relaxed_in": "r²SCAN", "starting_structure": "a calculated one, made by putting other elements into a structure from the Materials Project or the Crystallography Open Database and relaxing it with the learned potential PET-OMat"}, "values": {"is_altermagnet": false, "largest_spin_moment_within_a_sphere_μB": 3.61}, "ground_state": {"method": "r²SCAN", "program": "dft", "energy_above_hull_meV_per_atom": 41, "magnetic_order": "antiferromagnetic"}, "notes_on_the_results": {"notes": ["It isn't an altermagnet, since a translation takes one spin's atoms to the other's, which makes the two spins' bands the same at every k-point. None of the orders that were searched is one."]}}